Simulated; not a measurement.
{"formula": "SrCuTaS4", "space_group": "P2_1/m", "property": "electronic permittivity and Born charges", "method": {"name": "HSE06 perturbation theory, with the ions held, on the structure from r²SCAN+rVV10", "program": "dft", "known_error": "In our tests of HSE06 on 19 crystals without moments, the electronic permittivity was typically 2% from the measured one, and at worst 35% too low."}, "notes": ["The indices and the reflectance, at normal incidence, hold well below the gap and above the vibrations, and the polarisability is by Clausius and Mossotti's relation. A single permittivity is a mean over directions, and the single index and the reflectance follow from the mean electronic permittivity. The principal indices are listed lowest first, and the birefringence is their spread.", "Tensors have x along a and y in the plane of a and b, and a Born tensor is that of the atom at its site's listed position, with a row for each direction of the field. An element's sites are numbered in the structure's order.", "The values leave out spin–orbit coupling.", "The remaining notes are on the crystal's structure and ground state.", "r²SCAN+rVV10 puts Cu's and Ag's filled d levels too high, so such a compound's gap is typically 0.6 to 1.1 eV too narrow, and can close."], "caution": "Some of these results are doubtful; see the notes after them.", "values": {"electronic_permittivity": 4.93, "refractive_index": 2.22, "principal_refractive_indices": [2.084, 2.143, 2.419], "birefringence": 0.334, "reflectance_below_the_gap": 0.144, "electronic_polarisability_Å3_per_formula_unit": 23.1, "electronic_permittivity_tensor": [[5.81, 0, 0.22], [0, 4.35, 0], [0.22, 0, 4.63]], "born_charges_e": [{"site": "Sr", "mean": 2.84, "tensor": [[2.45, 0, 0.36], [0, 2.71, 0], [0.08, 0, 3.36]]}, {"site": "Cu", "mean": 0.31, "tensor": [[0.05, 0, 0.06], [0, 0.48, 0], [-0.05, 0, 0.4]]}, {"site": "Ta", "mean": 2.94, "tensor": [[4.4, 0, 0.26], [0, 2.1, 0], [0.59, 0, 2.31]]}, {"site": "S1", "mean": -1.57, "tensor": [[-1.68, 0, -1.45], [0, -0.52, 0], [-1.05, 0, -2.51]]}, {"site": "S2", "mean": -1.6, "tensor": [[-2.2, 0, 1.0], [0, -0.57, 0], [0.74, 0, -2.02]]}, {"site": "S3", "mean": -1.46, "tensor": [[-1.51, 0.85, -0.12], [0.29, -2.1, 0.38], [-0.15, 0.33, -0.78]]}]}, "structure": {"cell": {"a": 5.682, "b": 7.841, "c": 7.777, "beta": 100.26}, "sites": [["Sr", "2e", 0.1874, 0.25, 0.1058], ["Cu", "2e", 0.3026, 0.25, 0.6957], ["Ta", "2e", 0.7929, 0.25, 0.6958], ["S", "2e", 0.495, 0.25, 0.4595], ["S", "2e", 0.6158, 0.25, 0.937], ["S", "4f", 0.0515, 0.024, 0.7311]], "relaxed_in": "r²SCAN+rVV10", "starting_structure": "a calculated one from the Alexandria database"}, "ground_state": {"method": "r²SCAN+rVV10", "program": "dft", "energy_above_hull_meV_per_atom": 105, "magnetic_order": "none"}, "notes_on_the_results": {"notes": ["Those differ slightly, which adds to the error of any difference between the runs, and can by itself fail a check.", "The field's k-mesh was a little too coarse. So HSE06's response is corrected by two thirds of the change that r²SCAN shows from that mesh to a converged one, since HSE06's electronic permittivity changed by about that share in our tests. Uncorrected, the mean electronic permittivity is 4.82.", "The structure's stability wasn't tested in HSE06. In r²SCAN+rVV10 a vibration at Γ is imaginary, at 36i cm⁻¹."]}, "run_times": {"this_property": ["HSE06 single point (14 atoms, 12 k-points): 19 s on 16 vCPUs (Intel Xeon).", "HSE06 DFPT permittivity and Born charges with their ground state (14 atoms, 12 k-points): 12 min on 16 vCPUs (Intel Xeon).", "r²SCAN DFPT permittivity and Born charges with their ground state (14 atoms, 12 k-points): 59 s on 16 vCPUs (Intel Xeon).", "r²SCAN DFPT permittivity and Born charges with their ground state (14 atoms, 40 k-points, further k-points of its own for the field's response): 15 s on 16 vCPUs (AMD EPYC).", "Together these used 3.7 vCPU-hours."]}}